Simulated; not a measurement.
{"formula": "Rb2TeF8", "space_group": "Imm2", "property": "spin–orbit splittings at the band edges", "method": {"name": "r²SCAN with spin–orbit coupling", "program": "dft", "known_error": "In our tests on 11 semiconductors with no atom heavier than tellurium, r²SCAN's split-off energies were typically 5% under the measured ones (in Carrier and Wei, arXiv:cond-mat/0403409), while its gaps are usually too narrow, and its spin splittings have had only one test against measurement (Sakano et al., arXiv:1205.3005)."}, "notes": ["The bands, and so the gap, were made self-consistent with spin–orbit coupling, with no atom moved.", "The remaining notes are on the crystal's structure and ground state.", "The gap of a halide in r²SCAN is typically 25 to 35% too narrow, by our tests."], "values": {"r²SCAN_gap_without_the_coupling_eV": 3.73, "r²SCAN_gap_with_the_coupling_eV": 3.74, "valence_top_at": "Γ", "conduction_bottom_at": "Γ", "valence_spin_splitting_meV": 0, "valence_spin_splitting_coefficient_α_eV_Å": "under 0.05", "conduction_spin_splitting_meV": 0, "conduction_spin_splitting_coefficient_α_eV_Å": "under 0.05"}, "structure": {"cell": {"a": 5.929, "b": 12.147, "c": 5.164}, "sites": [["Rb", "4d", 0, 0.3221, 0], ["Te", "2a", 0, 0, 0.1141], ["F", "4c", 0.2661, 0, 0.3292], ["F", "4d", 0, 0.1401, 0.3175], ["F", "8e", 0.1983, 0.0967, 0.9147]], "relaxed_in": "r²SCAN", "starting_structure": "a guess, made by putting other elements into another crystal's structure, and relaxing or resizing it with learned potentials"}, "ground_state": {"method": "r²SCAN", "program": "dft", "energy_above_hull_meV_per_atom": 0, "magnetic_order": "none"}, "notes_on_the_results": {"notes": ["Without the coupling, neither edge is a threefold level that lies clear of the other bands, so no split-off energy is given.", "Spins at the valence edge: the band's two branches lie within 1 meV of each other. Near Γ they have no splitting that is linear in k, or one with a coefficient under 0.05 eV Å. The fit gives about 0.008, which is too small to be resolved here.", "Spins at the conduction edge: the band's two branches lie within 1 meV of each other. Near Γ they have no splitting that is linear in k, or one with a coefficient under 0.05 eV Å. The fit gives about 0.007, which is too small to be resolved here."]}, "run_times": {"this_property": ["r²SCAN+SOC single point with band energies (11 atoms, 48 k-points, with a search for the band edges over many further k-points): 14 s on 16 vCPUs (AMD EPYC)."]}}